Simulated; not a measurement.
{"formula": "Mn2ZnAs2", "space_group": "C2", "property": "the gap in a hybrid made for molecules, with unscreened exchange at long range", "method": {"name": "a long-range corrected hybrid, starting from the crystal as relaxed in r²SCAN", "program": "dft", "settings": {"hybrid": "CAM-B3LYP"}, "run_in": "CAM-B3LYP", "as_run": ["The DFT code calculated the crystal as relaxed in r²SCAN, with no atom moved and in its magnetic order, in CAM-B3LYP, which has 19% exact exchange at short range and 65% at long range, with parameters fitted to molecules."], "in_general": "CAM-B3LYP (Yanai et al., 2004) and LC-ωPBE (Vydrov and Scuseria, 2006) lack a crystal's screening. Spin–orbit coupling and zero-point motion are left out. Allowing for those, in our tests CAM-B3LYP's gaps were 1 to 3 eV too wide in semiconductors and main-group oxides, and LC-ωPBE's 4 to 5, reaching 5 and 7 with partly filled d shells. CAM-B3LYP was within about 1 eV in alkali halides and alkaline-earth fluorides. The DFT code gives the levels and the moments. Our own scripts find the band edges, taking levels between the k-mesh's points from a like hybrid of shorter range.", "caveats": ["This follows a structure of 1991, with all the Zn in octahedra. The real crystal may have Zn and Mn mixed."]}, "notes": ["The DFT code calculated the crystal as relaxed in r²SCAN, with no atom moved and in its magnetic order, in CAM-B3LYP, which has 19% exact exchange at short range and 65% at long range, with parameters fitted to molecules."], "values": {"band_gap_by_CAM-B3LYP_in_eV": 3.5}, "structure": {"cell": {"a": 6.626, "b": 4.449, "c": 6.719, "beta": 100.05}, "sites": [["Mn", "4c", 0.1672, 0, 0.3729], ["Zn", "2a", 0, 0.2421, 0], ["As", "4c", 0.2207, 0.013, 0.7603]], "relaxed_in": "r²SCAN", "starting_structure": "a calculated one from the Materials Project"}, "notes_on_the_results": {"notes": ["Band gap (CAM-B3LYP): 3.50 eV, indirect. The least direct gap is 3.66 eV. That is in the zone of the magnetic cell, which is twice as large as the crystal's primitive cell and folds its bands. r²SCAN's own gap is 0.62 eV, and its least direct gap is 0.71 eV.", "Moments in CAM-B3LYP: Mn 4.17 (3.95 before) μB, with a net moment of 0.00 μB per formula unit."]}, "run_times": {"this_calculation": ["CAM-B3LYP single point (10 atoms, 50 k-points, spin-polarised): 4.1 min on 16 vCPUs (Intel Xeon).", "The DFT code, double-range-separated hybrid single point with band energies (10 atoms, 50 k-points, bands at 10 k-points, spin-polarised): 6.3 min on 16 vCPUs (Intel Xeon).", "Together these used 2.8 vCPU-hours."]}}